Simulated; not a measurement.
{"formula": "Th3N4", "space_group": "R-3m", "property": "relaxed structure and ground state", "method": {"name": "vdW-DF-cx", "program": "VASP 6.6.1", "in_general": "The crystal is relaxed with density functional theory in VASP, a plane-wave PAW code, using vdW-DF-cx, a nonlocal van der Waals functional, with spin. DFT starts from a learned potential's guess (PET-MAD or PET-OMat) where that lies near the starting structure, and from the starting structure too where the guess goes far. A few collinear magnetic orders are tried wherever a moment survives, and the relaxation keeps the starting symmetry unless such an order lowers it. All this is at 0 K, for perfectly ordered crystals, without zero-point energy, spin–orbit coupling or a Hubbard U. VASP gives the energies, forces and stresses, and our own optimiser moves the atoms and the cell, with the stress corrected for the finite cutoff."}, "notes": ["Thorium has no stable isotope, so this crystal is radioactive."], "structure": {"cell": {"a": 3.867, "c": 26.953}, "sites": [["Th", "3a", 0, 0, 0], ["Th", "6c", 0, 0, 0.2225], ["N", "6c", 0, 0, 0.1322], ["N", "6c", 0, 0, 0.3772]], "relaxed_in": "vdW-DF-cx", "starting_structure": "a measured one from the Crystallography Open Database", "before_relaxation": {"space_group": "R-3m", "cell": {"a": 3.875, "c": 27.39}, "sites": [["Th", "3a", 0, 0, 0], ["Th", "6c", 0, 0, 0.2221], ["N", "6c", 0, 0, 0.132], ["N", "6c", 0, 0, 0.3766]]}}, "values": {"volume_Å3_per_atom": 16.62, "density_g_per_cm3": 10.74, "formation_energy_eV_per_atom": -1.746, "band_gap_eV": 1.35, "least_direct_gap_eV": 1.84, "magnetic_order": "none"}, "measured": ["Measured at an unlisted temperature: a = 3.875 Å and c = 27.390 Å (Bowman and Arnold, Acta Crystallographica B 27, 243, 1971; COD 2107066). The relaxed volume is 2.0% smaller. In the measured cell, the relaxed fractional coordinates put every atom within 0.02 Å of its measured place."], "notes_on_the_results": {"notes": ["Relaxed Th₃N₄: space group R-3m, 7 atoms in the primitive cell, 16.62 Å³ per atom, 10.74 g/cm³", "Neighbours: Th1 has 6 N at 2.53 Å and 12 Th (6 at 3.73 and 6 at 3.87 Å) [ThN₆ octahedron, angles 80 to 100°]. Th2 has 7 N (3 at 2.31, 1 at 2.43 and 3 at 2.87 Å) and 12 Th (3 at 3.73, 3 at 3.75 and 6 at 3.87 Å). N1 has 4 Th (3 at 2.31 and 1 at 2.43 Å). N2 has 6 Th (3 at 2.53 and 3 at 2.87 Å).", "Formation energy: −1.746 eV per atom, from fcc Th (space group Fm-3m) and N₂ molecules.", "Magnetism: no moments survive from a start with parallel spins.", "Band gap (vdW-DF-cx): 1.35 eV, indirect, from a point near k = (0.32, 0.34, 1) to the zone-boundary point k = (0, 0.5, 1). The least direct gap is 1.84 eV, at a point near k = (0.27, 0.36, 1). Here k is in the reciprocal axes of the conventional cell."]}, "run_times": {"this_calculation": ["VASP, vdW-DF-cx single point, 2 runs (7 atoms): 39 s (49 k-points, spin-polarised, light settings) and 55 s (242 k-points) on 16 vCPUs.", "The learned potential PET-OMat, finite-difference Hessian to precondition DFT's relaxation (7 atoms): 10 s on 4 vCPUs (AMD EPYC).", "VASP, vdW-DF-cx relaxation (7 atoms, 49 k-points, 4 steps): 85 s on 16 vCPUs (Intel Xeon).", "VASP, vdW-DF-cx single point with band energies (7 atoms, 100 k-points, bands at 112 k-points): 68 s on 16 vCPUs (AMD EPYC).", "Together these used 67 vCPU-minutes."]}}